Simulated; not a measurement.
{"formula": "ZnInCrS4", "space_group": "Imma", "property": "magnetocrystalline anisotropy and orbital moments", "method": {"name": "r²SCAN with spin–orbit coupling, in the projected form, by second variation, without the spins' canting", "program": "dft", "known_error": "On insulators with first-row d³ or high-spin d⁵ ions in our tests, it missed the measured anisotropy by up to 0.35 meV per magnetic atom. On eight of those in the DFT code, second variation missed by up to 0.13 meV, which was half of that crystal's measured value, and gave the wrong sign for one with a tiny anisotropy. r²SCAN has no unique form for spins that can tilt. On 60 random magnets with small cells, in the DFT code but with older PAW data and coarser k-meshes, the spin–orbit part in its multicollinear form, which we trust less, differed from the projected form's by a median of 21%, and had the other sign for 6."}, "notes": ["The anisotropy is for 0 K, and includes the dipolar energy. We haven't tested the orbital moments against measurements.", "An element's sites are numbered as they come in the structure.", "The remaining notes are on the crystal's structure and ground state.", "r²SCAN can choose the wrong magnetic order, or give one to a crystal that really has none."], "caution": "Some of these results are doubtful; see the notes after them.", "values": {"anisotropy_constant_MJ_per_m3": 0.035, "anisotropy_energy_meV_per_magnetic_atom": 0.03, "easy_axis": "a", "hard_axis": "b", "direction_is_clear_of_the_known_error": false, "orbital_moments_μB": {"spins along a": {"Cr": -0.018}, "spins along c": {"Cr": -0.018}}}, "structure": {"cell": {"a": 7.253, "b": 7.317, "c": 10.391}, "sites": [["Zn", "4e", 0, 0.25, 0.6232], ["In", "4a", 0, 0, 0], ["Cr", "4c", 0.25, 0.25, 0.25], ["S", "8h", 0, 0.0231, 0.2511], ["S", "8i", 0.2478, 0.25, 0.0164]], "relaxed_in": "r²SCAN", "starting_structure": "a calculated one from the Alexandria database"}, "ground_state": {"method": "r²SCAN", "program": "dft", "energy_above_hull_meV_per_atom": 28, "magnetic_order": "antiferromagnetic"}, "notes_on_the_results": {"notes": ["In the calculated order, spins are parallel out to 3.63 Å, and opposed in all of the Cr–Cr pairs at 6.35 Å and in none at 7.25 Å. The real crystal's pattern can be another.", "Spin–orbit coupling is added to the collinear state by second variation. In r²SCAN the spin moments within atomic spheres are Cr ±2.77, S1 ±0.05 μB. Without spin–orbit coupling, and on a rough k-mesh, the gap is about 1.7 eV.", "The easiest direction comes out as a. Spins along c cost 0.0299 meV per magnetic atom more, and along b, the hardest, 0.0422. The barrier between the first two is K = 0.0347 MJ/m³. K is less than semilocal functionals usually miss by in an insulator, so which direction is easier isn't settled.", "In meV per magnetic atom, the energy along c less that along a is made of −0.012 from spin–orbit coupling in second variation and +0.041 from the dipolar fields between the atoms (without a sample's shape). Half the change in each element's spin–orbit energy is Zn +0.001, In +0.007, Cr −0.014, S −0.006. That splits what two elements cause together equally between them, and would add up to the first part if second order were exact.", "Orbital moments are means over a site's atoms, projected on orthogonalised (Löwdin) atomic orbitals, in second variation, and positive where parallel to the atom's spin.", "The dipolar part is summed over the spin density of the run without spin–orbit coupling. It leaves out each atom's field on itself, taking an atom to be all the points that lie nearest to it.", "In its projected form, r²SCAN sees the spin density only along the direction that is being tested, so a tilt of the spins away from that direction has no exchange field. Symmetry lets the spins cant when they lie along some of these directions. The projected form leaves out the energy of that canting, which can exceed the whole anisotropy, and reverse its sign. Second variation in the multicollinear form, which includes canting but can also give an ion a false anisotropy, above all one of spin ½, would make the whole energy along c less that along a +0.0322 meV per magnetic atom, in place of +0.0299.", "The finest k-mesh has 192 points, with a smearing of 0.05 eV. The directions are compared by their free energies at that smearing. The PAW data and the cutoff, of 528 eV, are the defaults of the DFT code.", "The remaining notes are on the crystal's structure and ground state.", "Without a U, the gap in r²SCAN of a compound with moments on an open d shell can be several times too narrow."]}, "run_times": {"this_property": ["r²SCAN single point (28 atoms, 24 k-points, spin-polarised): 28 s on 8 vCPUs (Intel Xeon).", "NumPy and SciPy, dipolar sum over the spin density: 22 s on 8 vCPUs (Intel Xeon).", "r²SCAN single point with force-theorem magnetic anisotropy, continued from the converged state, 3 runs (28 atoms, 24 k-points, spin-polarised): from 2.2 min to 7.7 min (192-point k-mesh for the non-self-consistent bands) on 8 vCPUs (Intel Xeon), summing to 15 min.", "Together these used 2.2 vCPU-hours."]}}